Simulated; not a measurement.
{"formula": "NaAuI6", "space_group": "P-1", "property": "band gap", "method": {"name": "HSE06, without phonons or spin–orbit coupling, but for the values that name the coupling", "program": "dft", "known_error": "In our one test on a compound with trivalent Cu, Ag or Au, the mixed-valent AgO, HSE06's gap was a few tenths of an eV narrower than the measured one, though it often overstates other metals' gaps between d levels."}, "notes": ["HSE06's band edges were sought on its k-mesh, at points where the ground state's bands lie at or near their edges, and where its own levels pointed to a narrower gap. So a place that symmetry doesn't fix is usually taken from those bands, and is only rough.", "The change that spin–orbit coupling makes to the gap is from HSE06 made self-consistent with it.", "Coordinates of k are in the reciprocal axes of the conventional cell."], "values": {"band_gap_eV": 1.58, "gap_type": "indirect", "valence_top_at": "near k = (0.11, −0.39, 0.23)", "conduction_bottom_at": "near k = (0.07, 0.39, 0.13)", "least_direct_gap_eV": 1.63, "least_direct_gap_at": "near k = (0.11, 0.44, 0.08)", "band_gap_with_spin_orbit_eV": 1.38, "least_direct_gap_with_spin_orbit_eV": 1.54}, "structure": {"cell": {"a": 4.526, "b": 7.681, "c": 9.675, "alpha": 91.17, "beta": 105.34, "gamma": 86.86}, "sites": [["Na", "1a", 0, 0, 0], ["Au", "1e", 0.5, 0.5, 0], ["I", "2i", 0.0521, 0.3474, 0.8074], ["I", "2i", 0.3856, 0.1237, 0.5815], ["I", "2i", 0.4123, 0.7798, 0.8321]], "relaxed_in": "r²SCAN+rVV10", "starting_structure": "a guess, made by putting other elements into another crystal's structure, and relaxing or resizing it with learned potentials"}, "ground_state": {"method": "r²SCAN+rVV10", "program": "dft", "energy_above_hull_meV_per_atom": 22, "band_gap_eV": 1.09, "band_gap_with_spin_orbit_eV": 0.94, "magnetic_order": "none"}, "notes_on_the_results": {"notes": ["At their nearest, the two edges' k-points lie 0.21 Å⁻¹ apart.", "In hindsight, the test on AgO probably shows no error of HSE06's."]}, "run_times": {"this_property": ["HSE06 single point with band energies (8 atoms, 54 k-points, bands at 10 k-points): 27 s on 32 vCPUs (Intel Xeon).", "HSE06 single point with band energies (8 atoms, 16 k-points, bands at 4 k-points): 18 s on 16 vCPUs (Intel Xeon).", "HSE06+SOC single point with band energies (8 atoms, 16 k-points, bands at 4 k-points): 3.0 min on 16 vCPUs (Intel Xeon).", "Together these used 67 vCPU-minutes."]}}